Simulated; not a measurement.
{"formula": "CsAuBr3", "space_group": "I4/mmm", "property": "an insulator's quasiparticle gap, as photoemission measures it", "method": {"name": "G₀W₀, starting from the crystal as relaxed in r²SCAN+rVV10", "program": "dft", "settings": {"start": "HSE06"}, "as_run": ["G₀W₀ from HSE06, by the DFT code, on the structure that r²SCAN+rVV10 relaxed in the DFT code, with the screening's full dependence on frequency and without spin–orbit coupling or phonons."], "by_quantity": ["band gap, least direct gap: G₀W₀ from HSE06"], "in_general": "One step of many-body perturbation theory corrects a starting functional's band edges for screened exchange and correlation. Excitons, phonons and spin–orbit coupling, which usually lower absorption edges, are left out. Started from r²SCAN it averaged 0.1 eV above 24 simple solids' measured gaps, and started from HSE06 0.3, scattering by 0.2. Those tests extrapolated the basis, where this calculation takes the DFT code's correction for it, and their errors needn't hold where compact d or f levels form a band edge. The DFT code calculates the quasiparticle levels. Our own scripts extrapolate them in k-points, apply the DFT code's correction for the incomplete basis, interpolate the corrections onto the crystal's denser bands, and for heavy atoms may estimate spin–orbit coupling from its effect in r²SCAN."}, "notes": ["G₀W₀ from HSE06, by the DFT code, on the structure that r²SCAN+rVV10 relaxed in the DFT code, with the screening's full dependence on frequency and without spin–orbit coupling or phonons."], "caution": "Some of these results are doubtful; see the notes after them.", "structure": {"cell": {"a": 7.677, "c": 11.26}, "sites": [["Cs", "4d", 0, 0.5, 0.25], ["Au", "2a", 0, 0, 0], ["Au", "2b", 0, 0, 0.5], ["Br", "4e", 0, 0, 0.2174], ["Br", "8h", 0.2704, 0.2704, 0]], "relaxed_in": "r²SCAN+rVV10", "starting_structure": "a calculated one from the Materials Project"}, "values": {"band_gap_by_G₀W₀_from_HSE06_in_eV": 1.09, "least_direct_gap_by_G₀W₀_from_HSE06_in_eV": 1.14, "excess_of_the_least_direct_gap_over_the_band_gap_by_G₀W₀_from_HSE06_in_eV": 0.05}, "notes_on_the_results": {"notes": ["Band gap by G₀W₀: 1.09 eV, indirect, from a point near k = (0.4, 0, 0) to a point near k = (0.5, 0, 0.21). At their nearest, the two edges' k-points lie 0.14 Å⁻¹ apart. The least direct gap is 1.14 eV, at a point near k = (0.45, 0, 0.03). Here k is in the reciprocal axes of the conventional cell.", "In HSE06, G₀W₀'s two edge states lie 0.72 eV apart. With bare exact exchange in place of HSE06's exchange and correlation they would lie 4.2 eV apart, so screening takes back 3.1 eV. The quasiparticles' weights Z are 0.74 at the top and 0.74 at the bottom.", "Convergence: 128 k-points, with the screening and the empty bands cut off at 100 eV, give an unconverged 1.06 eV between the final edge states. Extrapolating the mesh, from 64 and 128 points, changes that by +0.02 eV. The DFT code's own correction for the incomplete basis, taken from two further runs on that finer mesh, one without it and one with it and with the program's own choice of bands and screening cutoff, changes those states' separation by 0.00 eV. An edge lies between the mesh's points, where the correction is interpolated. The numerical error is about ±0.26 eV, mostly from the basis. That error's share from the basis isn't measured for this crystal, but is taken as 40% of the correction, and at least 0.25 eV.", "The compact d levels of Au converge very slowly with the basis in GW, so where they form a band edge, the gap rests on the DFT code's correction for that basis, and may be off by a few tenths of an eV. But its accuracy isn't established for Au, where the error may be larger. Spin–orbit coupling changes r²SCAN's gap by under 0.02 eV."], "on_the_method": {"caveats": ["The compact d levels of Au converge very slowly with the basis in GW, so where they form a band edge, the gap rests on the DFT code's correction for that basis, and may be off by a few tenths of an eV. But its accuracy isn't established for Au, where the error may be larger.", "An edge lies between the mesh's points, where the correction is interpolated. The numerical error is about ±0.26 eV, mostly from the basis. That error's share from the basis isn't measured for this crystal, but is taken as 40% of the correction, and at least 0.25 eV."], "uncertainty_of_the_calculation": {"band gap": "0.26 eV"}}}, "run_times": {"this_calculation": ["G₀W₀@HSE06 quasiparticle energies with their ground state (10 atoms, 16 k-points, 803 bands, 100 eV screening cutoff): 1.7 min on 4 vCPUs (AMD EPYC).", "G₀W₀@HSE06 quasiparticle energies with their ground state (10 atoms, 3×3×3 k-mesh, 803 bands, 100 eV screening cutoff): 2.2 min on 16 vCPUs (Intel Xeon).", "G₀W₀@HSE06 quasiparticle energies with their ground state, 2 runs (10 atoms, 803 bands, 100 eV screening cutoff): 47 s (4×4×4 k-mesh) and 74 s (128 k-points) on 60 vCPUs (AMD EPYC).", "r²SCAN+rVV10 single point with band energies, 2 runs (10 atoms, 75 k-points): 7 s (bands at 11 k-points) and 9 s (bands at 13 k-points) on 4 vCPUs (AMD EPYC).", "G₀W₀@HSE06 quasiparticle energies without the basis correction, with their ground state (10 atoms, 128 k-points, 803 bands, 100 eV screening cutoff): 6.6 min on 60 vCPUs (Intel Xeon).", "G₀W₀@HSE06 quasiparticle energies with the basis correction, with their ground state (10 atoms, 128 k-points, 435 bands, 100 eV screening cutoff): 2.8 min on 60 vCPUs (Intel Xeon).", "r²SCAN single point, 2 runs (10 atoms): 5 s (3×3×3 k-mesh) and 8 s (5×5×5 k-mesh) on 4 vCPUs (AMD EPYC).", "r²SCAN single point with band energies, 5 runs (10 atoms, 75 k-points): from 7 s (bands at 11 k-points) to 13 s (bands at 60 k-points) on 4 vCPUs (AMD EPYC), summing to 48 s.", "r²SCAN+SOC single point with band energies (10 atoms, 75 k-points, with a search for the band edges over many further k-points): 32 s on 16 vCPUs (AMD EPYC).", "Together these used 12 vCPU-hours."]}}